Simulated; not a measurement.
{"formula": "CdS", "space_group": "P6_3mc", "property": "the elastic constants, and the bulk, shear and Young's moduli", "method": {"name": "small strains, starting from the crystal as relaxed in rVV10", "program": "VASP 6.6.1", "run_in": "rVV10", "as_run": ["VASP strained the relaxed crystal, in rVV10."], "in_general": "The cell is strained slightly along each independent direction, its atoms are relaxed, and the elastic constants are read from the stresses, in the ground state's own method and magnetic order. The moduli are Hill's means for a dense polycrystal at 0 K. They say how a perfect crystal gives at first, and nothing of when it yields or breaks. Our DFT code, VASP or ABINIT gives the forces and stresses, and our own scripts fit the constants to them. Outside our DFT code they also relax the atoms, and they correct VASP's stress for its cutoff."}, "notes": ["VASP strained the relaxed crystal, in rVV10."], "structure": {"cell": {"a": 4.2, "c": 6.846}, "sites": [["Cd", "2b", "1/3", "2/3", 0], ["S", "2b", "1/3", "2/3", 0.376]], "relaxed_in": "rVV10", "starting_structure": "a measured one from the Crystallography Open Database"}, "values": {"bulk_modulus_in_GPa": 55, "shear_modulus_in_GPa": 15, "Young's_modulus_in_GPa": 41}, "notes_on_the_results": {"notes": ["Elastic constants in GPa (atoms relaxed under strains of about 1%, x along a and y in the plane of a and b): C₁₁ = 76.2, C₁₂ = 47.6, C₁₃ = 40.7, C₃₃ = 86.0, C₄₄ = 12.9.", "A polycrystal, by Hill's mean: bulk modulus 55.1 GPa, shear modulus 15.0 GPa, Young's modulus 41.4 GPa, Poisson's ratio 0.37."]}, "run_times": {"this_calculation": ["The learned potential PET-OMat, finite-difference Hessian to precondition DFT's relaxation, 5 runs (4 atoms): 7 to 11 s each on 4 vCPUs (AMD EPYC), summing to 48 s.", "VASP, rVV10 relaxation in a fixed cell for the elastic constants, 5 runs (4 atoms, 600 k-points): from 43 s (2 steps) to 3.4 min (3 steps) on 16 vCPUs (AMD EPYC), summing to 9.3 min.", "Together these used 2.5 vCPU-hours."]}}